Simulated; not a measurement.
{"series": "The antiphase boundary on (1 1 0) in zinc-blende InP, by normal strain", "what_changes": "the normal strain", "about": "These values are gathered from the members' own records, and the series may have further members that aren't given here. A pair of members is compared in the methods that have both. The methods disagree on it if two put it in opposite orders, each by more than any stated margin, and it's otherwise too close to tell if one is within that margin. Signs are counted likewise. A percentage is null where the mean size is within the margin. Agreement between methods doesn't show that they're right.", "quantities": [{"quantity": "the fault's energy, in mJ/m²", "methods_and_checks": [{"for": ["−3% of normal strain", "+3% of normal strain"], "about": "r²SCAN relaxed a member in the DFT code, with plane waves and PAW, and any other functional is a single point on that structure, scaled to its own volume but for HSE06 and TASK. The strain lies along the normal, with the plane's lattice held, and the crystal free to shear. Every functional's energy is at r²SCAN's constant normal stress, and counts the work done against that, which is most of the strain's effect, so their agreement on it says little. Boundaries of this sort haven't been checked against measurements. The effect of strain or of carriers hasn't been checked against measurements."}, {"for": ["none"], "about": "r²SCAN relaxed a member in the DFT code, with plane waves and PAW, and any other functional is a single point on that structure, scaled to its own volume but for HSE06 and TASK. Boundaries of this sort haven't been checked against measurements."}], "members": [{"member": "−3% of normal strain", "r2SCAN": 476.0, "HSE06": 471.0, "PBEsol": 386.0, "LDA": 380.0}, {"member": "none", "r2SCAN": 474.0, "HSE06": 469.0, "PBEsol": 387.0, "LDA": 381.0}, {"member": "+3% of normal strain", "r2SCAN": 469.0, "HSE06": 466.0, "PBEsol": 384.0, "LDA": 380.0}], "agreement": {"margin": 2.0, "all methods": {"on_each_member's_sign": {"agree": 3, "disagree": 0}, "on_each_pair's_order": {"agree": 0, "disagree": 0, "too_close_to_tell": 3}}, "HSE06 against r2SCAN": {"on_each_member's_sign": {"agree": 3, "disagree": 0}, "on_each_pair's_order": {"agree": 2, "disagree": 0, "too_close_to_tell": 1}, "mean_difference": -4.33, "mean_absolute_difference_as_percent_of_the_mean_size": 0.9, "mean_absolute_difference_in_changes_between_members_as_percent_of_their_mean_size": 28.6}, "PBEsol against r2SCAN": {"on_each_member's_sign": {"agree": 3, "disagree": 0}, "on_each_pair's_order": {"agree": 1, "disagree": 0, "too_close_to_tell": 2}, "mean_difference": -87.3, "mean_absolute_difference_as_percent_of_the_mean_size": 18.5, "mean_absolute_difference_in_changes_between_members_as_percent_of_their_mean_size": 71.4}, "LDA against r2SCAN": {"on_each_member's_sign": {"agree": 3, "disagree": 0}, "on_each_pair's_order": {"agree": 0, "disagree": 0, "too_close_to_tell": 3}, "mean_difference": -92.7, "mean_absolute_difference_as_percent_of_the_mean_size": 19.6, "mean_absolute_difference_in_changes_between_members_as_percent_of_their_mean_size": 100.0}}}, {"quantity": "the narrowing of the gap in the repeated cell, in eV", "methods_and_checks": [{"for": ["−3% of normal strain", "+3% of normal strain"], "about": "Repeating the fault confines an edge that it doesn't bind, which lessens a narrowing or makes it negative. A lone fault has no such part. r²SCAN relaxed a member in the DFT code, with plane waves and PAW, and any other functional is a single point on that structure, scaled to its own volume but for HSE06 and TASK. Against 12 measured falls of an exciton's energy at stacking faults, HSE06's narrowing had a median error of 23% (0.03 eV). It was within 15% for six of seven faults in 4H-SiC and 78% too large for the (4,1) fault, and 31 to 52% too small in GaN, ZnO and GaAs. Other boundaries' levels weren't checked. Cells half as long again moved five narrowings by 0.02 eV (14%) on average, and more than doubled 3C-SiC's, which is polar. The effect of strain or of carriers hasn't been checked against measurements."}, {"for": ["none"], "about": "Repeating the fault confines an edge that it doesn't bind, which lessens a narrowing or makes it negative. A lone fault has no such part. r²SCAN relaxed a member in the DFT code, with plane waves and PAW, and any other functional is a single point on that structure, scaled to its own volume but for HSE06 and TASK. Against 12 measured falls of an exciton's energy at stacking faults, HSE06's narrowing had a median error of 23% (0.03 eV). It was within 15% for six of seven faults in 4H-SiC and 78% too large for the (4,1) fault, and 31 to 52% too small in GaN, ZnO and GaAs. Other boundaries' levels weren't checked. Cells half as long again moved five narrowings by 0.02 eV (14%) on average, and more than doubled 3C-SiC's, which is polar."}], "members": [{"member": "−3% of normal strain", "HSE06": 0.324, "r2SCAN": 0.303, "TASK": 0.495}, {"member": "none", "HSE06": 0.422, "r2SCAN": 0.399, "TASK": 0.541}, {"member": "+3% of normal strain", "HSE06": 0.354, "r2SCAN": 0.325, "TASK": 0.474}], "agreement": {"margin": 0.01, "all methods": {"on_each_member's_sign": {"agree": 3, "disagree": 0}, "on_each_pair's_order": {"agree": 2, "disagree": 1}}, "r2SCAN against HSE06": {"on_each_member's_sign": {"agree": 3, "disagree": 0}, "on_each_pair's_order": {"agree": 3, "disagree": 0}, "mean_difference": -0.0243, "mean_absolute_difference_as_percent_of_the_mean_size": 6.6, "mean_absolute_difference_in_changes_between_members_as_percent_of_their_mean_size": 8.2}, "TASK against HSE06": {"on_each_member's_sign": {"agree": 3, "disagree": 0}, "on_each_pair's_order": {"agree": 2, "disagree": 1}, "mean_difference": 0.137, "mean_absolute_difference_as_percent_of_the_mean_size": 37.3, "mean_absolute_difference_in_changes_between_members_as_percent_of_their_mean_size": 53.1}}}]}